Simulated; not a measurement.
{"formula": "Zn7(SO4)2(OH)10", "space_group": "P-1", "property": "refractive index and optical absorption", "method": {"name": "r²SCAN by independent particles, moved to HSE06's gap, without excitons, local fields, phonons or spin–orbit coupling", "program": "dft", "known_error": "In our tests on 54 crystals with direct gaps over 1.2 eV, it missed the refractive index measured below the gap by 3% on average, while Abbe numbers were about a quarter too high, and absorption near the edge was often only half the measured."}, "notes": ["The remaining notes are on the crystal's structure and ground state.", "The gap in r²SCAN is typically 20 to 30% too narrow, by our tests."], "structure": {"cell": {"a": 5.452, "b": 8.013, "c": 8.941, "alpha": 67.11, "beta": 85.32, "gamma": 84.61}, "sites": [["Zn", "1a", 0, 0, 0], ["Zn", "2i", -0.0009, 0.6584, 0.332], ["Zn", "2i", 0.4605, 0.6512, 0.6066], ["Zn", "2i", 0.4963, 0.8127, 0.1883], ["H", "2i", 0.1089, 0.3222, 0.4009], ["H", "2i", 0.2297, -0.0064, 0.7445], ["H", "2i", 0.2248, 0.6607, 0.0631], ["H", "2i", 0.2163, 0.8929, 0.4005], ["H", "2i", 0.253, 0.4458, 0.8498], ["S", "2i", 0.2848, 0.221, 0.1766], ["O", "2i", 0.0879, 0.1553, 0.3037], ["O", "2i", 0.1855, 0.402, 0.4401], ["O", "2i", 0.196, 0.0893, 0.7857], ["O", "2i", 0.1988, 0.7513, 0.1107], ["O", "2i", 0.2326, 0.4073, 0.0639], ["O", "2i", 0.2898, 0.7751, 0.4065], ["O", "2i", 0.2966, 0.435, 0.7453], ["O", "2i", 0.3189, 0.0979, 0.0827], ["O", "2i", 0.4767, 0.7961, 0.7435]], "relaxed_in": "r²SCAN", "starting_structure": "a calculated one from the Materials Project"}, "values": {"refractive_index_at_long_wavelengths": 1.65, "electronic_permittivity": 2.72, "refractive_index_at_589_nm": 1.66, "birefringence_at_long_wavelengths": 0.007, "birefringence_at_589_nm": 0.007, "abbe_number": 66, "onset_of_direct_absorption_at_1_per_μm_eV": 5.93, "onset_above_band_gap_eV": 0.79, "onset_of_direct_absorption_at_10_per_μm_eV": 7.01, "direct_absorption_at_589_nm_per_μm": 0, "efficiency_of_an_ideal_solar_cell_0.5_μm_thick_by_direct_absorption_percent": 0.0}, "ground_state": {"method": "r²SCAN", "program": "dft", "energy_above_hull_meV_per_atom": 0, "magnetic_order": "none"}, "notes_on_the_results": {"notes": ["Every transition is moved up by 1.46 eV, which makes the least direct gap 5.19 eV, as in HSE06. The band gap in HSE06 is 5.14 eV, and without phonons nothing is absorbed between the two.", "The transition across r²SCAN's least direct gap, at Γ, is forbidden or nearly so: its Kane energy 2|p|²/m is under 0.01 eV. The first transition at that point whose mean Kane energy is 1 eV or more lies 1.10 eV higher.", "Direct absorption that is under 1 per μm, but can still matter in a thick piece, begins at the least direct gap of 5.19 eV.", "Some polarisation reaches 1 per μm at 5.68 eV, and at 6.26 eV all of them do, a spread of 0.58 eV. The first polarisation lies at 55° from b and the last at 31° from b, 86° apart.", "The onsets share the error of HSE06's gap. In our tests on crystals other than halides to which it gave 4 to 6 eV, HSE06 missed 14 measured band gaps by 0.4 eV on average, nearly always too narrow, and 28 edges of absorption by as much, either way."]}, "run_times": {"this_property": ["HSE06 single point with band energies (37 atoms, 18 k-points, bands at 6 k-points): 36 s on 16 vCPUs (AMD EPYC).", "r²SCAN single point with independent-particle optics, 2 runs (37 atoms, 45 k-points): 20 s (1 k-point for the optics, 56 empty bands) and 4.5 min (88 empty bands) on 16 vCPUs (AMD EPYC).", "Together these used 86 vCPU-minutes."]}}